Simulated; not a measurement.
{"formula": "Cu3PSe4", "space_group": "Pmn2_1", "property": "quasiparticle band gap", "method": {"name": "G₀W₀ from r²SCAN with the DFT code's correction for the incomplete basis, without phonons or spin–orbit coupling, but for the values that name the coupling", "program": "The DFT code, with the basis correction from", "known_error": "In our tests on 40 compounds of Cu, G₀W₀ from r²SCAN with the basis correction and the self-energy's diagonal alone missed 26 measured band gaps by 0.3 eV on average (by 14% in the median) and by 0.8 at worst, and was too wide in 6 and too narrow in 20. It lay from 0.19 eV below to 0.78 eV above the 14 measured optical gaps, which excitons can lower, and differed from them by 7% in the median. Spin–orbit coupling was included in those tests."}, "notes": ["For the gap with spin–orbit coupling, each band edge is moved as the coupling moves it in r²SCAN."], "structure": {"cell": {"a": 7.675, "b": 6.668, "c": 6.377}, "sites": [["Cu", "2a", 0, 0.1539, 0], ["Cu", "4b", 0.2465, 0.3242, 0.4897], ["P", "2a", 0, 0.8275, 0.4989], ["Se", "2a", 0, 0.1453, 0.623], ["Se", "2a", 0, 0.8214, 0.1423], ["Se", "4b", 0.2427, 0.6639, 0.6168]], "relaxed_in": "r²SCAN", "starting_structure": "a measured one from the Crystallography Open Database"}, "values": {"band_gap_eV": 0.91, "gap_type": "direct", "valence_top_at": "Γ", "conduction_bottom_at": "Γ", "least_direct_gap_eV": 0.91, "numerical_error_eV": 0.26, "quasiparticle_weight_at_valence_top": 0.68, "quasiparticle_weight_at_conduction_bottom": 0.72, "gap_between_the_same_states_in_r²SCAN_eV": 0.34, "gap_between_the_same_states_with_bare_exchange_eV": 7.8, "band_gap_with_spin_orbit_eV": 0.88, "least_direct_gap_with_spin_orbit_eV": 0.88}, "measured": ["Measured: band gap 1.35 eV (optical band gap).", "Measured: band gap 1.4 eV (powder, 295 K, diffuse reflectance)."], "ground_state": {"method": "r²SCAN", "program": "dft", "energy_above_hull_meV_per_atom": 0, "band_gap_eV": 0.34, "magnetic_order": "none"}, "notes_on_the_results": {"notes": ["On 32 k-points, with the screening and the empty bands cut off at 100 eV, G₀W₀'s gap is an unconverged 0.59 eV between the final edge states. Extrapolating the mesh, from 16 and 32 points, changes that by +0.06 eV. The DFT code's own correction for the incomplete basis, taken from two further runs on that finer mesh, one without it and one with it and with the program's own choice of bands and screening cutoff, changes it by +0.26 eV. The numerical error is about ±0.26 eV, mostly from the basis. The basis's share of that error isn't measured for this crystal, but is taken as 40% of the correction, and at least 0.25 eV.", "The compact d levels of Cu converge very slowly with the basis in GW, so where they form a band edge, the gap rests on the DFT code's correction for that basis, and may be off by a few tenths of an eV.", "As is usual, this G₀W₀ takes only the self-energy's diagonal, and linearises the quasiparticle equation. The weights Z are from the runs without the basis correction.", "The DFT code gives the quasiparticle levels and their correction for the basis, and our own scripts extrapolate them in k-points and interpolate them onto a denser mesh of k-points."]}, "run_times": {"this_property": ["G₀W₀@r²SCAN quasiparticle energies with their ground state, 2 runs (16 atoms, 867 bands, 100 eV screening cutoff): 45 s (16 k-points) and 1.8 min (32 k-points) on 16 vCPUs (AMD EPYC).", "r²SCAN single point with band energies (16 atoms, 72 k-points, bands at 6 k-points): 34 s on 4 vCPUs (AMD EPYC).", "G₀W₀@r²SCAN quasiparticle energies without the basis correction, with their ground state (16 atoms, 32 k-points, 867 bands, 100 eV screening cutoff): 4.9 min on 4 vCPUs (Intel Xeon).", "G₀W₀@r²SCAN quasiparticle energies with the basis correction, with their ground state (16 atoms, 32 k-points, 570 bands, 100 eV screening cutoff): 4.5 min on 4 vCPUs (Intel Xeon).", "r²SCAN+SOC single point with band energies (16 atoms, 48 k-points, with a search for the band edges over many further k-points): 32 s on 16 vCPUs (AMD EPYC).", "Together these used 90 vCPU-minutes."]}}